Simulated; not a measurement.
{"formula": "Bi2In4S9", "space_group": "P-3c1", "property": "point defect", "of": {"defect": "interstitial H"}, "method": {"name": "DD-RSH-CAM supercell at one k-point, with the atoms held where r²SCAN left them after a search in PBEsol, and corrected for its size", "program": "VASP 6.6.1, with our DFT code for the band gap and the permittivities, and pydefect 0.10.1 for the correction", "known_error": "Hydrogen's levels were 0.13 eV from measured ones on average in eight semiconductors."}, "notes": ["Charges from +1 to −1 were calculated, in a supercell of 90 atoms whose images lie 11.7 Å apart. There, at one mean-value k-point, away from Γ, VASP relaxed twelve defect structures with PBEsol, and then, with r²SCAN, the best at each charge that the defect held. A relaxation stops, often at its first step in the second functional, once it is predicted to gain under 4 meV more in the first or 8 meV in the second, and that gain is counted. One that runs out of steps may have up to 50 meV left. The size correction (after Kumagai and Oba) uses a static permittivity of 25 to 29 by axis.", "VASP then ran DD-RSH-CAM on four of the defect's structures and on the perfect cell, with the atoms held. Those are the states that were stable in r²SCAN or might become so, and the hybrid hasn't tested any other charge. The valence-band top is the perfect cell's highest level, moved by r²SCAN's step from its k-point to the true top, and the gap of 2.0 eV is DD-RSH-CAM's by our DFT code. These values leave out spin–orbit coupling, which narrows the ground state's gap by 0.22 eV. DD-RSH-CAM's share of exact exchange falls from 100% at short range to 11% at long range, which is the inverse of the crystal's electronic permittivity, and is half way between at 0.4 Å.", "Only its likeliest places were calculated, so a lower one may have been missed. Only the nearest neighbours are listed, so longer bonds may be left out.", "The remaining notes are on the crystal's structure and ground state.", "Without spin–orbit coupling, the gap in r²SCAN of a compound of Pb, Bi or Po can be far wider than the real one, as it is in PbTe and Bi₂Te₃.", "With spin–orbit coupling a gap in r²SCAN is usually too narrow, so it needn't be nearer the real one than the gap without."], "caution": "The crystal's structure or ground state is in some doubt; see the notes after the results.", "structure": {"cell": {"a": 6.765, "c": 18.208}, "sites": [["Bi", "4c", 0, 0, 0.146], ["In", "4d", "1/3", "2/3", 0.0199], ["In", "4d", "1/3", "2/3", 0.3154], ["S", "6f", 0.32, 0, 0.25], ["S", "12g", 0.0343, 0.3829, 0.919]], "relaxed_in": "r²SCAN", "starting_structure": "a calculated one from the Alexandria database"}, "values": {"host_band_gap_eV": 2.04, "stable_charges": [1, -1], "transition_levels": [{"charges": "+1/-1", "above_valence_band_eV": 1.73, "below_conduction_band_eV": 0.31}]}, "ground_state": {"method": "r²SCAN", "program": "our DFT code", "energy_above_hull_meV_per_atom": 54, "magnetic_order": "none"}, "notes_on_the_results": {"notes": ["As the Fermi level rises through the gap, the defect's charge goes from +1 to −1. (+1/−1) lies 1.73 eV above the valence-band top and 0.31 eV below the conduction-band bottom. It takes more than one electron at once (negative U), and there the charge 0 lies 0.30 eV higher by a hydrogen-like estimate.", "Counting from the valence-band top, the study from r²SCAN's energies, in HSE06's gap of 2.0 eV, has (+1/−1) at 1.54 eV. That puts (+1/−1) 0.41 eV below HSE06's conduction-band bottom.", "At a charge of +1, it has 1 S at 1.36 Å. At a charge of −1, it has 2 Bi at 1.96 to 2.19 Å.", "The remaining notes are on the crystal's structure and ground state.", "Another structure of this formula, a measured one (COD 2107395) in space group P2_1/m, lies 48 meV per atom below the crystal.", "The ground state's band edges weren't searched for again with spin–orbit coupling, so its gap with that may be too wide."]}, "run_times": {"this_property": ["Our DFT code, r²SCAN DFPT permittivity and Born charges with their ground state (30 atoms, 36 k-points, further k-points of its own for the field's response): 38 s on 16 vCPUs (AMD EPYC).", "Our DFT code, RPA@r²SCAN dielectric matrix at one q-point with its ground state (30 atoms, 4 k-points, 3,010 empty bands, 100 eV screening cutoff): 6.1 min on 16 vCPUs (Intel Xeon).", "Our DFT code, DD-RSH-CAM single point (30 atoms, 36 k-points): 5.9 min on 32 vCPUs (Intel Xeon).", "Our DFT code, DD-RSH-CAM's screened stand-in single point with band energies (30 atoms, 36 k-points, bands at 2 k-points): 7.2 min on 32 vCPUs (Intel Xeon).", "Our DFT code, r²SCAN single point (30 atoms, 36 k-points): 20 s on 4 vCPUs (AMD EPYC).", "Our DFT code, HSE06 single point with band energies (30 atoms, 36 k-points, bands at 2 k-points): 3.6 min on 32 vCPUs (AMD EPYC).", "Our DFT code, r²SCAN single point with band energies (30 atoms, 36 k-points, bands at 4 k-points): 18 s on 16 vCPUs (AMD EPYC).", "Our DFT code, r²SCAN DFPT Γ-point phonons, permittivity and Born charges with their ground state (30 atoms, 36 k-points, further k-points of its own for the field's response): 2.3 min on 16 vCPUs (AMD EPYC).", "pydefect, finite-size charge corrections, 22 runs: 2 to 10 s each on 4 vCPUs, summing to 65 s.", "Its runs, timed or not, include those on the perfect crystal, and the semilocal search for the defect's structures."]}}